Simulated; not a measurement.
{"material": "amorphous SiO₂/largely crystalline HfO₂ with an oxide layer of 75% Po and 25% Dy", "family": "dipole layers between amorphous silica and largely crystalline hafnia", "design": {"dopant": "Dy", "codopant": "Po", "share": 75}, "added_cations_1e14_per_cm2": {"Dy": 1.81, "Po": 5.44}, "method": "Learned potentials made this structure. NEP89 quenched the two films, and PET-MAD relaxed them, and then, with every mass set to 25 u, melted the middle of the stack at 5000 K, held it at 3200 K for 4.5 ps, cooled it to 1400 K in 9 ps and then to 100 K, and relaxed it. r²SCAN in our DFT code at 500 eV (PAW, Γ point, dipole correction) then relaxed it for up to 12 steps, towards 0.12 eV/Å. Atoms tagged 0 stayed where the potentials put them, and those tagged 2 moved as one body. The undoped stacks' and crystalline oxides' values were calculated beforehand in our DFT code, with the same PAW files. A threshold shift is the vacuum step of a blank, which is the same stack with a layer of HfO₂, less this stack's. The learned potential is poor for open 4f shells, so it melted Y in place of Dy, and only the DFT relaxation tells the two apart. There Dy is trivalent, with its 4f electrons held in the core, so their levels are left out of the gap.", "check_against_measurements": "This method missed its check: for six elements, differences between mean shifts were 0.32 V off, where 0.25 was allowed and predicting no change gives 0.44. That supports a large change's direction, and not its size. The other quantities are unchecked. Measured with Dy alone, in other stacks: about −0.25 V from a 1 nm cap, of which an unknown share reached the interface (Van Elshocht et al., Journal of Vacuum Science and Technology B 27, 209, 2009). No measured shift was compared for Po.", "limits": "There is no silicon channel, gate metal or fixed charge, and the layer was put at the interface by hand. The potentials have no explicit long-range electrostatics. PET-MAD's energies favour large dipoles more than r²SCAN's do, so it probably exaggerates differences between layers. The slab's free faces can set its gap. The melt's height is fixed by an assumed volume for each oxide, which the added thickness mostly repeats.", "note": "This is one small glass. Its step scatters from glass to glass by 0.6 to 1.2 V, depending on the layer, so only the mean of many is a prediction. A state's shares are as our DFT code divides it among the atoms, and another division would give other shares.", "caution": "Some of these results are doubtful; see the notes after them.", "zero_of_the_shifts": "The blank only adds HfO₂ to HfO₂, which should shift nothing, yet its vacuum step lies 0.26 ± 0.05 V from that of the stack with no layer, for an unknown cause. So the zero of these shifts is unsure by about that much, and those from the blank were mostly more negative than the measured ones.", "threshold_shift_of_all_cells_V": {"mean": -0.756, "standard_error": 0.068, "cells": 127, "mean_from_the_stack_with_no_layer": -0.495}, "r2SCAN": {"vacuum_step_hafnia_less_silica_eV": -1.103, "slab_gap_eV": 2.856, "highest_filled_state_shares": {"Si": 0.0, "O": 0.95, "Hf": 0.04, "Po": 0.0, "Dy": 0.0}, "lowest_empty_state_shares": {"Si": 0.04, "O": 0.46, "Hf": 0.01, "Po": 0.49, "Dy": 0.0}, "threshold_shift_V": -0.591, "largest_force_left_eV_per_angstrom": 0.116, "dopants": {"Dy": {"effective_coordination_number": 6.06, "oxygen_bond_angstrom": 2.277, "share_of_its_oxygens_on_Si": 0.07, "share_of_its_oxygens_on_Hf": 0.79}, "Po": {"effective_coordination_number": 4.07, "oxygen_bond_angstrom": 2.129, "share_of_its_oxygens_on_Si": 0.5, "share_of_its_oxygens_on_Hf": 0.36}}, "Si_O_Si_bridges": 41, "oxygens_on_one_Si": 14, "O_O_bonds": 0}, "structure_from_the_learned_potentials": {"cell_angstrom": [10.5, 10.5, 30.0], "elements": "Si O O O O O Si O O O O O Si Si O Si O O O Si O O O Si O Si Si Si O O Si Si O Si Si Si O O O Si Si O Si O O Si O O O O O Si O Si O O O O Si O Si O Si O O O O O O O O O O O O O O O Hf Hf O O O O O Hf Hf Hf Hf O O O O O O O Hf O Hf Hf O Hf O Hf Hf O O O O O Hf O O O O O O Hf O O O Hf O O Hf Hf O Hf O O Hf O Hf Hf O Hf O O O O O O Hf Hf Po O O O Po O O O O O O O O Dy Po Dy Po Po O O Po O O", "tags": "11011111001111111000010010000111011000100000100000101010101000101110011111122212122121211121221121222221222111211212211212111112221221221112221111111111111111111111111", "positions_angstrom": [[9.722, 1.48, 11.975], [7.562, 8.767, 14.155], [5.498, 1.942, 8.046], [9.71, 7.633, 15.066], [8.168, 1.054, 12.06], [6.223, 6.354, 11.036], [2.599, 6.721, 9.724], [7.918, 4.439, 11.801], [8.62, 5.064, 6.946], [3.021, 6.167, 8.252], [1.626, 9.014, 13.821], [9.209, 5.094, 14.066], [5.397, 7.753, 10.887], [8.608, 3.858, 13.15], [0.214, 2.793, 15.95], [8.616, 8.854, 15.439], [1.645, 5.092, 16.525], [2.45, 4.68, 6.043], [6.457, 4.384, 8.275], [3.416, 8.642, 6.507], [3.221, 0.674, 7.686], [8.271, 5.803, 9.497], [1.993, 8.897, 7.303], [6.089, 3.212, 7.223], [1.69, 0.917, 14.791], [8.752, 9.887, 7.568], [2.376, 6.126, 6.737], [6.188, 8.374, 8.058], [5.011, 3.895, 6.22], [3.83, 1.534, 10.153], [2.617, 4.765, 12.147], [1.615, 0.097, 13.408], [9.232, 0.253, 6.268], [7.768, 5.864, 11.036], [6.003, 8.34, 13.886], [0.744, 7.982, 7.829], [3.233, 3.182, 8.038], [9.786, 8.64, 7.74], [1.227, 7.584, 9.378], [7.53, 5.58, 8.062], [8.826, 3.444, 6.847], [0.48, 1.343, 7.886], [0.002, 1.269, 6.326], [3.533, 9.895, 5.476], [2.253, 5.509, 10.74], [3.462, 3.5, 6.439], [7.404, 2.807, 6.376], [4.726, 8.61, 7.44], [8.807, 0.345, 8.887], [3.287, 2.171, 5.532], [3.339, 7.127, 14.233], [3.953, 1.818, 8.587], [5.216, 9.539, 14.697], [2.821, 0.724, 6.079], [2.756, 3.151, 11.924], [9.991, 2.781, 5.919], [2.863, 0.549, 12.443], [9.069, 2.975, 8.389], [4.393, 5.91, 14.198], [6.768, 6.92, 7.64], [9.789, 1.638, 8.946], [0.836, 6.633, 6.899], [3.638, 1.797, 11.752], [7.237, 9.408, 7.394], [3.842, 7.526, 10.424], [10.253, 1.805, 10.466], [9.841, 2.885, 12.802], [3.229, 7.18, 5.826], [1.272, 0.677, 5.565], [1.399, 5.074, 13.19], [5.604, 1.686, 15.459], [6.106, 8.571, 9.666], [0.915, 5.436, 20.762], [8.853, 5.452, 20.866], [8.837, 1.976, 20.826], [9.983, 5.415, 24.474], [1.926, 5.421, 24.514], [7.494, 3.673, 22.706], [2.258, 2.033, 19.097], [0.778, 0.165, 24.094], [0.79, 9.067, 20.292], [10.02, 3.665, 22.517], [1.927, 8.914, 24.514], [6.352, 7.1, 18.805], [4.727, 5.427, 24.455], [10.12, 0.219, 20.311], [3.358, 8.92, 22.979], [10.287, 3.702, 20.495], [2.31, 5.42, 19.26], [3.635, 8.906, 20.811], [4.729, 1.926, 24.457], [0.892, 1.934, 20.666], [10.02, 7.167, 22.518], [4.768, 7.172, 22.497], [8.91, 3.754, 18.986], [6.078, 1.804, 20.216], [8.611, 5.423, 23.002], [3.626, 6.962, 18.936], [8.61, 1.923, 23.001], [0.778, 7.168, 24.096], [7.496, 7.175, 22.706], [6.018, 0.175, 24.089], [4.727, 8.924, 24.453], [0.376, 0.724, 16.382], [0.779, 3.666, 24.096], [2.24, 0.167, 22.696], [4.767, 3.67, 22.501], [3.605, 1.929, 20.835], [7.923, 5.196, 17.012], [7.453, 3.091, 14.057], [6.02, 3.674, 24.088], [6.282, 3.745, 18.568], [9.369, 10.307, 15.452], [7.167, 5.424, 24.518], [0.983, 3.788, 18.787], [2.242, 3.67, 22.699], [9.983, 8.923, 24.473], [7.577, 8.788, 18.851], [1.246, 9.464, 16.822], [1.929, 1.916, 24.513], [0.558, 0.873, 18.445], [6.02, 7.174, 24.086], [3.614, 5.372, 20.898], [2.608, 2.11, 16.986], [4.998, 7.175, 20.356], [7.578, 5.514, 19.168], [7.911, 2.319, 16.998], [3.359, 1.919, 22.982], [7.17, 1.926, 24.524], [7.492, 0.176, 22.707], [4.939, 3.639, 20.356], [7.167, 8.926, 24.519], [3.358, 5.422, 22.981], [4.837, 0.099, 20.314], [2.239, 7.17, 22.694], [8.61, 8.925, 23.0], [8.838, 8.905, 20.796], [8.873, 7.123, 18.903], [3.531, 3.717, 18.946], [4.766, 0.173, 22.5], [9.987, 1.916, 24.47], [10.018, 0.163, 22.514], [10.253, 7.233, 20.367], [7.708, 2.021, 19.04], [10.257, 6.663, 13.247], [6.129, 9.034, 20.372], [3.615, 8.51, 16.694], [5.582, 8.55, 12.302], [6.6, 1.174, 13.589], [3.4, 0.288, 18.84], [7.889, 8.65, 16.84], [1.022, 6.92, 18.716], [4.067, 5.228, 12.736], [4.305, 4.775, 15.35], [8.534, 0.184, 18.935], [8.738, 6.912, 11.838], [5.125, 1.982, 12.416], [2.344, 8.771, 18.792], [6.558, 3.72, 16.412], [10.045, 4.453, 17.09], [2.271, 3.46, 15.476], [4.586, 0.005, 16.538], [5.824, 6.747, 14.228], [5.899, 10.262, 18.095], [1.991, 7.881, 15.588], [6.116, 5.329, 20.589], [0.236, 0.384, 12.598]]}, "structure_after_r2SCAN": {"cell_angstrom": [10.5, 10.5, 30.0], "elements": "Si O O O O O Si O O O O O Si Si O Si O O O Si O O O Si O Si Si Si O O Si Si O Si Si Si O O O Si Si O Si O O Si O O O O O Si O Si O O O O Si O Si O Si O O O O O O O O O O O O O O O Hf Hf O O O O O Hf Hf Hf Hf O O O O O O O Hf O Hf Hf O Hf O Hf Hf O O O O O Hf O O O O O O Hf O O O Hf O O Hf Hf O Hf O O Hf O Hf Hf O Hf O O O O O O Hf Hf Po O O O Po O O O O O O O O Dy Po Dy Po Po O O Po O O", "tags": "11011111001111111000010010000111011000100000100000101010101000101110011111122212122121211121221121222221222111211212211212111112221221221112221111111111111111111111111", "positions_angstrom": [[9.506, 1.509, 11.918], [7.343, 8.832, 13.924], [5.498, 1.942, 8.046], [9.466, 7.784, 14.96], [7.938, 1.165, 11.978], [6.209, 6.43, 11.076], [2.548, 6.708, 9.697], [7.939, 4.537, 11.743], [8.62, 5.064, 6.946], [3.021, 6.167, 8.252], [1.313, 9.073, 13.72], [9.091, 5.128, 14.076], [5.318, 7.78, 10.852], [8.497, 3.907, 13.119], [-0.098, 2.931, 15.661], [8.347, 9.005, 15.226], [1.14, 5.334, 16.104], [2.45, 4.68, 6.043], [6.457, 4.384, 8.275], [3.416, 8.642, 6.507], [3.221, 0.674, 7.686], [8.264, 5.87, 9.483], [1.993, 8.897, 7.303], [6.089, 3.212, 7.223], [1.435, 1.03, 14.6], [8.752, 9.887, 7.568], [2.376, 6.126, 6.737], [6.188, 8.374, 8.058], [5.011, 3.895, 6.22], [3.787, 1.532, 10.141], [2.496, 4.759, 12.053], [1.365, 0.134, 13.262], [9.232, 0.253, 6.268], [7.758, 5.964, 11.008], [5.744, 8.51, 13.801], [0.744, 7.982, 7.829], [3.233, 3.182, 8.038], [9.786, 8.64, 7.74], [1.196, 7.591, 9.38], [7.53, 5.58, 8.062], [8.826, 3.444, 6.847], [0.48, 1.343, 7.886], [0.002, 1.269, 6.326], [3.533, 9.895, 5.476], [2.165, 5.45, 10.631], [3.462, 3.5, 6.439], [7.404, 2.807, 6.376], [4.726, 8.61, 7.44], [8.807, 0.345, 8.887], [3.287, 2.171, 5.532], [2.961, 7.25, 14.063], [3.953, 1.818, 8.587], [5.071, 9.807, 14.546], [2.821, 0.724, 6.079], [2.709, 3.147, 11.928], [9.991, 2.781, 5.919], [2.638, 0.539, 12.316], [9.069, 2.975, 8.389], [4.069, 6.101, 14.106], [6.768, 6.92, 7.64], [9.789, 1.638, 8.946], [0.836, 6.633, 6.899], [3.528, 1.758, 11.725], [7.237, 9.408, 7.394], [3.783, 7.494, 10.401], [10.165, 1.884, 10.473], [9.684, 2.865, 12.826], [3.229, 7.18, 5.826], [1.272, 0.677, 5.565], [1.23, 5.053, 13.035], [5.282, 1.969, 15.292], [6.072, 8.583, 9.656], [0.464, 5.75, 20.411], [8.403, 5.776, 20.51], [8.381, 2.288, 20.459], [9.514, 5.749, 24.121], [1.456, 5.755, 24.16], [7.025, 4.007, 22.352], [1.845, 2.364, 18.794], [0.308, 0.499, 23.741], [0.336, 9.377, 20.025], [9.551, 3.998, 22.163], [1.458, 9.248, 24.16], [5.918, 7.45, 18.469], [4.258, 5.761, 24.102], [9.695, 0.547, 19.995], [2.889, 9.254, 22.626], [9.826, 4.021, 20.15], [1.856, 5.746, 18.93], [3.197, 9.25, 20.461], [4.26, 2.26, 24.104], [0.445, 2.266, 20.338], [9.55, 7.501, 22.164], [4.299, 7.506, 22.143], [8.446, 4.064, 18.658], [5.65, 2.159, 19.927], [8.142, 5.756, 22.648], [3.176, 7.288, 18.59], [8.141, 2.257, 22.648], [0.309, 7.501, 23.742], [7.027, 7.508, 22.352], [5.55, 0.509, 23.735], [4.258, 9.258, 24.1], [0.02, 0.904, 16.11], [0.31, 4.0, 23.742], [1.77, 0.501, 22.342], [4.298, 4.004, 22.147], [3.152, 2.257, 20.474], [7.497, 5.532, 16.685], [7.241, 3.245, 13.92], [5.551, 4.008, 23.735], [5.825, 4.005, 18.177], [9.029, 10.496, 15.136], [6.698, 5.758, 24.165], [0.539, 4.082, 18.429], [1.773, 4.004, 22.345], [9.514, 9.257, 24.12], [7.174, 9.119, 18.578], [0.851, 9.66, 16.574], [1.46, 2.25, 24.16], [0.228, 1.111, 18.146], [5.551, 7.508, 23.732], [3.163, 5.712, 20.544], [2.34, 2.369, 16.713], [4.55, 7.497, 20.009], [7.147, 5.85, 18.804], [7.636, 2.704, 16.656], [2.89, 2.253, 22.628], [6.701, 2.26, 24.17], [7.023, 0.51, 22.354], [4.494, 3.974, 20.017], [6.698, 9.26, 24.166], [2.889, 5.756, 22.628], [4.449, 0.441, 20.003], [1.77, 7.504, 22.341], [8.141, 9.259, 22.646], [8.376, 9.236, 20.436], [8.439, 7.443, 18.58], [3.088, 4.062, 18.606], [4.298, 0.507, 22.147], [9.518, 2.25, 24.116], [9.549, 0.497, 22.161], [9.809, 7.54, 20.035], [7.257, 2.306, 18.692], [10.126, 6.716, 13.258], [5.687, 9.358, 20.052], [3.322, 8.886, 16.48], [5.348, 8.646, 12.216], [6.482, 1.236, 13.631], [3.044, 0.61, 18.476], [7.523, 8.942, 16.578], [0.597, 7.267, 18.382], [3.898, 5.338, 12.662], [3.899, 4.987, 15.27], [8.169, 0.511, 18.565], [8.74, 7.008, 11.812], [4.996, 1.842, 12.42], [1.904, 9.122, 18.567], [6.183, 4.029, 16.078], [9.55, 4.589, 16.718], [1.884, 3.677, 15.206], [4.162, 0.4, 16.356], [5.481, 6.95, 14.242], [5.57, 10.778, 17.844], [1.732, 8.056, 15.518], [5.666, 5.646, 20.203], [-0.027, 0.344, 12.469]]}, "notes_on_the_results": {"known_limit": "Where our DFT code holds a lanthanide's 4f shell in the core, it uses pslibrary's PAW files with an added f projector. That projector was set by agreement with VASP, so a repeat in VASP isn't wholly independent. "}, "run_times": ["melt and quench of 2 cells with the learned potential PET-MAD, 64 runs (167 atoms): 2,096 to 4,806 s each on 4 vCPUs (AMD EPYC, Intel Xeon).", "r²SCAN relaxation in our DFT code, 128 runs (167 atoms): 538 to 2,374 s each on 16 vCPUs (AMD EPYC, Intel Xeon).", "HSE06 single point in our DFT code, 4 runs (167 atoms): 766 to 1,958 s each on 16 vCPUs (AMD EPYC, Intel Xeon)."]}